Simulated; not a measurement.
{"formula": "B8P4Br6", "space_group": "P-1", "property": "spin–orbit splittings at the band edges", "method": {"name": "r²SCAN with spin–orbit coupling", "program": "dft", "known_error": "In our tests on 11 semiconductors with no atom heavier than tellurium, r²SCAN's split-off energies were typically 5% under the measured ones (in Carrier and Wei, arXiv:cond-mat/0403409), while its gaps are usually too narrow, and its spin splittings have had only one test against measurement (Sakano et al., arXiv:1205.3005)."}, "notes": ["The bands, and so the gap, were made self-consistent with spin–orbit coupling, with no atom moved.", "The crystal has an inversion, which with time reversal keeps every level twofold, so no band's spins are split.", "Coordinates of k are in the reciprocal axes of the conventional cell.", "The remaining notes are on the crystal's structure and ground state.", "In a crystal of molecules, the gap in r²SCAN+rVV10 was typically 35 to 45% narrower than by G₀W₀ in our tests."], "structure": {"cell": {"a": 7.101, "b": 7.141, "c": 8.511, "alpha": 96.83, "beta": 95.92, "gamma": 95.03}, "sites": [["B", "2i", 0.0379, 0.0583, 0.0887], ["B", "2i", 0.1528, 0.2421, 0.3594], ["B", "2i", 0.1676, 0.0147, 0.2634], ["B", "2i", 0.2415, 0.2021, 0.1757], ["P", "2i", 0.0023, 0.3277, 0.1711], ["P", "2i", 0.0972, 0.9208, 0.7144], ["Br", "2i", 0.2464, 0.3782, 0.5635], ["Br", "2i", 0.2879, 0.8006, 0.3242], ["Br", "2i", 0.471, 0.2819, 0.0922]], "relaxed_in": "r²SCAN+rVV10", "starting_structure": "a calculated one from the Open Quantum Materials Database"}, "values": {"r²SCAN_gap_without_the_coupling_eV": 3.47, "r²SCAN_gap_with_the_coupling_eV": 3.46, "valence_top_at": "zone-boundary point k = (0.5, 0, 0)", "conduction_bottom_at": "zone-boundary point k = (0, 0.5, −0.5)", "valence_spin_splitting_meV": 0, "valence_spin_splitting_coefficient_α_eV_Å": 0, "conduction_spin_splitting_meV": 0, "conduction_spin_splitting_coefficient_α_eV_Å": 0}, "ground_state": {"method": "r²SCAN+rVV10", "program": "dft", "energy_above_hull_meV_per_atom": 294, "magnetic_order": "none"}, "notes_on_the_results": {"notes": ["Without the coupling, neither edge is a threefold level that lies clear of the other bands, so no split-off energy is given."]}, "run_times": {"this_property": ["r²SCAN single point (18 atoms, 30 k-points): 14 s on 4 vCPUs (Intel Xeon).", "r²SCAN single point (18 atoms, 112 k-points): 13 s on 16 vCPUs (AMD EPYC).", "r²SCAN single point with band energies, 3 runs (18 atoms, 30 k-points): from 4 s (bands at 15 k-points) to 11 s (bands at 107 k-points) on 16 vCPUs, summing to 23 s.", "r²SCAN+SOC single point with band energies (18 atoms, 30 k-points, with a search for the band edges over many further k-points): 11 s on 16 vCPUs (AMD EPYC).", "Together these used 13 vCPU-minutes."]}}